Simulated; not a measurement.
{"formula": "Sr3BiAs", "space_group": "P2_1/c", "property": "relaxed structure and formation energy", "method": {"name": "r²SCAN+rVV10", "program": "dft"}, "notes": ["A learned potential took the relaxation's first steps, and DFT finished it. No distortion of lower symmetry was looked for, except any that an order of spins or orbitals brings, so the crystal may be unstable against one.", "The values with spin–orbit coupling rest on a further run, with no atom moved. All the others leave it out.", "The hull is built from a list of measured and predicted phases of these elements, in the same method. Most of those were relaxed by a learned potential and then loosely by DFT, which in a few left the potential's cell as it was.", "Without spin–orbit coupling, which lowers free atoms of Tl, Pb, Bi and Po, the cohesive energy is too high.", "A label such as Sr1 counts that element's sites, in the structure's order.", "The formation energy is relative to fcc Sr (ferromagnetic in r²SCAN+rVV10, unlike the real metal; the moments lower that metal by about 8 meV per Sr atom), rhombohedral Bi and grey As.", "With spin–orbit coupling a gap in r²SCAN+rVV10 is usually too narrow, so it needn't be nearer the real one than the gap without."], "caution": "Some of these results are doubtful; see the notes after them.", "structure": {"cell": {"a": 9.37, "b": 8.624, "c": 9.005, "beta": 99.28}, "sites": [["Sr", "4e", 0.0515, 0.0045, 0.2193], ["Sr", "4e", 0.2635, 0.1132, 0.5824], ["Sr", "4e", 0.3693, 0.7042, 0.4805], ["Bi", "4e", 0.4118, 0.0652, 0.2637], ["As", "4e", 0.059, 0.7172, 0.012]], "relaxed_in": "r²SCAN+rVV10", "before_relaxation": {"source": "a calculated one from the Alexandria database", "space_group": "P2_1/c", "cell": {"a": 9.469, "b": 8.672, "c": 9.125, "beta": 99.27}, "sites": [["Sr", "4e", 0.0516, 0.0028, 0.2189], ["Sr", "4e", 0.2635, 0.1154, 0.5814], ["Sr", "4e", 0.3677, 0.7031, 0.4805], ["Bi", "4e", 0.4129, 0.0644, 0.265], ["As", "4e", 0.0584, 0.7166, 0.0105]]}}, "values": {"formation_energy_eV_per_atom": -1.201, "energy_above_hull_meV_per_atom": 37, "cohesive_energy_eV_per_atom": 3.49, "band_gap_eV": 0.71, "gap_is_direct": true, "least_direct_gap_eV": 0.71, "density_g_per_cm3": 5.06, "volume_Å3_per_atom": 35.9, "magnetic_order": "none", "formation_energy_with_spin_orbit_eV_per_atom": -1.191, "band_gap_with_spin_orbit_eV": 0.59, "least_direct_gap_with_spin_orbit_eV": 0.63, "dimensions_of_bonding": 3, "is_polar": false, "nearest_neighbours_Å": {"Sr–As": 3.04, "Sr–Bi": 3.38}, "neighbours": {"Sr1": "4 As at 3.11 to 3.33 Å and 1 Bi at 3.38 Å [SrAs₄, all to one side, with angles of 73 to 157°]", "Sr2": "2 As at 3.14 and 3.44 Å and 3 Bi (1 at 3.40, 1 at 3.41 and 1 at 3.49 Å)", "Sr3": "1 As at 3.04 Å and 4 Bi at 3.43 to 3.73 Å", "Bi": "8 Sr at 3.38 to 3.73 Å", "As": "7 Sr at 3.04 to 3.44 Å"}, "shortest_distances_of_other_pairs_Å": {"Sr–Sr": 3.66}, "lowest_mixture_of_other_formulas": [{"formula": "Sr3As2", "space_group": "Pnma", "share_of_atoms": 0.5, "formation_energy_eV_per_atom": -1.357, "structure_is_by_analogy": true}, {"formula": "Sr3Bi2", "space_group": "R-3", "share_of_atoms": 0.5, "formation_energy_eV_per_atom": -1.116, "structure_is_by_analogy": true}], "energy_above_that_mixture_meV_per_atom": 36}, "notes_on_the_results": {"notes": ["Through its 4 As, Sr1 shares edges with 6 Sr, and corners with 12 Sr (Sr–As–Sr 81 to 163°). Through its 2 As, Sr2 shares edges with 3 Sr, and corners with 6 Sr (Sr–As–Sr 72 to 159°). Through its 1 As, Sr3 shares corners with 6 Sr (Sr–As–Sr 72 to 159°). That count leaves out Bi.", "The crystal lies 37 meV per atom above another structure of this formula, one built by analogy with a form of Ca₃BiAs, in space group Pmmn. That structure has a formation energy of −1.238 eV per atom and 35.8 Å³ per atom, and is listed with 10 atoms in its primitive cell. On its own mesh of k-points, that structure's gap is 1.1 eV in r²SCAN+rVV10.", "The relaxed crystal is itself among the listed phases, one from Alexandria.", "No moments survive from a start with parallel spins.", "The band gap is direct, at Γ. The valence bands are as high at a point near k = (0.1, 0, −0.24), to within 0.01 eV. Here k is in the reciprocal axes of the conventional cell.", "Spin–orbit coupling changes the gap by at most a third, and on average narrows the direct gaps by under a third of the least one, so the bands are taken not to be inverted by it.", "Spin–orbit coupling narrows the gap in r²SCAN+rVV10 little, if at all. In our tests on such compounds of Pb, Bi or Po, that gap was typically 20 to 30% narrower than HSE06's, which may itself be too wide."], "on_the_method": {"known_error": "On compounds with a large volume per atom in our tests, it missed measured formation enthalpies by 0.06 eV per atom and volumes by 1.7% on average. Its competing phases and elements may have used any of our builds. Put on one zero, their energies agreed within 0.13 meV per atom in nine of ten, but about one magnetic run in fifty ended in another state."}}, "run_times": {"relaxation_and_ground_state": ["The learned potential PET-MAD, first guess at the structure, which DFT may not use (20 atoms): 15 s on 4 vCPUs (Intel Xeon).", "r²SCAN+rVV10 single point, 2 runs (20 atoms): 10 s (3×3×3 k-mesh) and 14 s (18 k-points, spin-polarised) on 16 vCPUs (AMD EPYC).", "r²SCAN+rVV10 relaxation, 2 runs (20 atoms): 17 s (60 k-points, 2 steps) and 19 s (30 k-points, 6 steps) on 16 vCPUs (AMD EPYC).", "r²SCAN+rVV10 single point with band energies, 2 runs (20 atoms, 36 k-points): 14 s (bands at 16 k-points) and 38 s (bands at 88 k-points) on 16 vCPUs (AMD EPYC).", "r²SCAN+rVV10+SOC single point with band energies, 2 runs (20 atoms, 3×3×3 k-mesh): 35 s (with a search for the band edges over many further k-points) and 37 s (bands at 13 k-points) on 16 vCPUs (AMD EPYC).", "Together these used 50 vCPU-minutes."]}}